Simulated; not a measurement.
{"defect": "a vacancy of Si", "passivant": "2 H", "place": "2.2 Å into the 4H-SiC from interface 1, 4H-SiC(11-20) under nitrided SiO₂", "stack": "nitrided SiO₂ on 4H-SiC(11-20)", "series": ["H at one Si vacancy (at Si141, a vacancy of Si) in a stack of nitrided SiO₂ on 4H-SiC(11-20), by the number of passivating atoms"], "model": "The clean cell has 251 atoms and is 10.7 × 10.1 Å in the plane. It repeats 15 Å of 4H-SiC and 12 Å of amorphous SiO₂, with no vacuum. In the plane the 4H-SiC has r²SCAN's lattice constant (a = 3.078 Å). The film is one small, fully bonded network of about 2.3 g/cm³, which stands in for the glass. Each face has seven Si–O and one C–Si bonds to the film, with six threefold N atoms in place of C. The cell is one of 48 networks that were annealed by switching bonds under a model of springs, with four H atoms on chosen sorts of site. The learned potential PET-MAD relaxed the lowest, and r²SCAN chose among eight for a low energy, a clean gap, a small field in the channel and a usual density. The cell was aged until 47 anneals and pushes with PET-MAD proposed nothing that r²SCAN put 0.01 eV lower. r²SCAN then relaxed its atoms and its period. A real interface has many local structures, and this is only one.", "method": "Plane-wave PAW DFT in our DFT code, with waves that fade out about a cutoff of 510 eV and end at 561, the one k-point (¼, ¼, ¼) and 0.01 eV of Gaussian smearing. The meta-GGA r²SCAN and the screened hybrid HSE06 each relaxed all the atoms, at a fixed lattice. The learned potential PET-MAD, which knows no charge, relaxed 84 starts of the bare defect and 56 with the passivant, and proposed their forms. Rough neutral single points, and then the relaxed states' orbitals, suggested which charges could be stable with the Fermi level between about -1.6 and 4.7 eV on HSE06's scale below. No charge past ±4 was tried, nor past ±2 in a cell that differs from the clean one only by an O atom or an added H. r²SCAN relaxed the likeliest forms, and any that were built by rule, with the charge +4, +2, +1, 0, −1, −2, −3 or −4 when bare and +4, +3, +2, +1, 0, −1 or −2 with the passivant. In each charge that the bare defect or the passivated one held, it also relaxed any new form among the lowest two that another learned potential found from those forms and 32 or more distortions. For the bare and the passivated defect that search had two rounds, whose starts and forms are counted together, repeats included. The second had more and other distortions, and handed up to twice as many forms to r²SCAN. HSE06 relaxed the lowest of them, and further starts. Each charge's lowest state was then solved again with a free spin and a search for lower electronic states. A charge counts only if it stays at the defect, and its periodic images are removed by this study's own solution of Komsa and Pasquarello's model for layered dielectrics. The single points are only of the charges that HSE06 holds. So small a cell can't show a shallow level. A layer's band edges are calculated apart, in the same functional on a k-mesh, and lined up by the potential at its inner atoms. They are the bulk material's, and lack a thin layer's confinement, though a monolayer's are those of the lone sheet. A crystal's have r²SCAN's shift from spin–orbit coupling, which nothing else has, and a glass's lie in the tails of its bands. No energy has vibrations or temperature.", "known_errors": "Against 10 measured activation energies of H₂'s reaction with dangling bonds and of the H's loss, with zero-point terms, HSE06 was 0.35 eV off on average (16% of their size). That missed our marks, but beat predicting no change between like cases. The others' mean misses were: HISS 0.36 eV (17%), r²SCAN 0.39 eV (18%). At the Si and Ge of a channel, its barriers counted from H₂ in the gas were on average 0.33 eV too low (21%), and its energies to free an H atom 0.48 eV too high (18%). Some of the measured barriers count from H₂ dissolved in the oxide, which could move that first error by 0.1 eV (6%) either way. Those are all in Si, SiGe, SiC or SiO₂, and no other material's, passivant's or step's energy was checked. r²SCAN's anharmonic X–H stretches were on average 2.6% from 12 measured ones, some of them on free surfaces. That failed our check, as it did no better between like cases than predicting no change. Against 10 measured levels of dangling bonds at Si and SiC under SiO₂, HSE06 was 0.58 eV off on average (28% of the gap). That failed our check, as it did no better between like cases than predicting no change. On Si its +1/0 levels were on average 0.31 eV too low (28%), and its 0/−1 levels 0.13 eV too high (12%). On SiC those of a C adatom over a second-layer C, which may not be the measured centre, were 2.01 eV too high (62%). On the hollow site, which was tried afterwards, its +1/0 level was 0.43 eV too low (13%), and its 0/−1 level 0.92 eV too high (28%). Against 46 measured levels of main-group defects in bulk crystals, placed in the middle of such stacks' channels, HSE06 gave a value for 43, and was 0.13 eV off on average (7% of the gap). That missed our marks, but beat predicting no change between like cases. Against 24 measured levels of transition metals placed likewise, HSE06 was 0.18 eV off on average (13% of the gap). That passed our check. Against 9 measured levels in insulators, which are less surely assigned, HSE06 gave a value for 7, and was 0.54 eV off on average (8% of the insulator's calculated gap), mostly too low. That missed our marks, but beat predicting no change between like cases. Against 36 measured valence offsets at insulators, HSE06 was 0.73 eV off on average (36% of their size), mostly too low. That missed our marks, but beat predicting no change between like cases. HSE06's isotropic hyperfine couplings were a median of 22% from 9 measured ones. That missed our marks, but beat predicting no change between like cases. A 4×4 k-mesh moved r²SCAN's formation energies of seven defects by up to 0.03 eV (about 1%) in a stack on Si that is 12 Å wide, and a Si vacancy's by 0.18 eV (about 5%) in one of 11 Å. The search for forms had one round unless the method says two, and it can miss a lower one, above all in a glass. After one round, a harder search put some charge over 0.1 eV lower in r²SCAN in 18 of 70 random defects, by 0.55 eV on average (19% of those formation energies) and up to 1.3. After two, a third round did so in 8 of 50 others, by 0.47 eV on average (23% of those formation energies) and up to 1.0. A state with fewer than two unpaired electrons had our DFT code's light search for lower electronic states, and its standard one lowered none of 180 such states. In 139 defects, VASP's r²SCAN levels on the same structures differed by 0.02 eV on average (0.8% of the first layer's HSE06 gap). In 73 cases drawn at random, a wider search from another seed found a passivated form over 0.1 eV lower in r²SCAN for 21, by up to 3.44 eV (74% of its binding energy). In 69 cases, VASP's r²SCAN binding energy on the same structures differed by 0.03 eV on average (0.5%).", "notes": ["In HSE06's charge +4 the passivant has left the defect's own atoms, and bonds to N150 and N160.", "In HSE06's charge +3 the passivant has left the defect's own atoms, and bonds to N150 and N160.", "The lone interstitial: In HSE06's charge +1 it brings the new bond C82–H252. In HSE06's charge −1 it brings the new bonds Si69–H252, Si83–H252, Si95–H252 and Si101–H252.", "Bare: In r²SCAN charge −3 lies 0.59 eV lower, by its relaxation alone, once the defect has moved to a site nearby, which isn't counted here.", "Bare: In r²SCAN charge −4 lies 0.86 eV lower, by its relaxation alone, once the defect has moved to a site nearby, which isn't counted here.", "Bare: In HSE06's charge +2, +1 and 0 a neighbouring C has moved into the vacant site and left its own, which makes another defect. So a level between such a charge and another joins two different defects.", "Bare: In HSE06 these atoms have left their sites in the clean stack, by up to 3.1 Å: in charge +1 and 0, N152. The energies and levels of such a charge include that rearrangement.", "Bare: HSE06's charge −1 has opposed spins, and is a broken-symmetry state.", "With the passivant: In HSE06's charge +4, +3 and +2 a neighbouring C has moved into the vacant site and left its own, which makes another defect. So a level between such a charge and another joins two different defects.", "With the passivant: In HSE06 these atoms have left their sites in the clean stack, by up to 3.0 Å: in charge +4 and +3, C120; in charge +2, N152. The energies and levels of such a charge include that rearrangement.", "With the passivant: In charge +3 the atoms ended in different forms in HSE06 and r²SCAN, so part of their difference is one of structure.", "With the passivant: In HSE06's charge +4 and +3 the defect's rebonding has left Si109 short of a bond, about 3 Å away and 5.4 Å into the 4H-SiC from interface 1, 4H-SiC(11-20) under nitrided SiO₂. In HSE06's charge +4 and +3 the defect's rebonding has left Si119 short of a bond, about 3 Å away and 3.8 Å into the 4H-SiC from interface 1, 4H-SiC(11-20) under nitrided SiO₂. In HSE06's charge +4 and +3 the defect's rebonding has left Si127 short of a bond, about 3 Å away and 3.8 Å into the 4H-SiC from interface 1, 4H-SiC(11-20) under nitrided SiO₂. A carrier on such an atom counts as staying at the defect, but the place given and the model of the images don't follow it there. ", "With the passivant: In charge +4 it lies 0.7 Å into the 4H-SiC from interface 1, 4H-SiC(11-20) under nitrided SiO₂.", "With the passivant: In charge +3 it lies 0.7 Å into the 4H-SiC from interface 1, 4H-SiC(11-20) under nitrided SiO₂.", "With the passivant: HSE06's charge 0 has opposed spins, and is a broken-symmetry state.", "With the passivant: At a level outside the gap of 4H-SiC, one of the two charges would in time give its carrier to those bands. It stays at the defect here, since this thin cell's gap is wider or its own atoms hold it."], "conventions": "Edges, levels and orbitals count from each functional's own valence edge of 4H-SiC, where that layer comes nearest to the bare defect, though a lone interstitial inside that layer counts from the edge at its own place. A built-in field makes that edge vary with depth, which moves any energy that changes the charge. A binding energy is what it takes to remove the passivant, and a reaction energy is negative where passivation gives energy off. An energy at an edge or at mid-gap has the Fermi level there in 4H-SiC, and each defect in its lowest held charge. Atoms keep their numbers in the clean stack, added ones follow those, and z runs across the layers. Each near atom is at its periodic image nearest the defect, so a bond may cross the cell's edge. An IAO charge is an atom's charge in our DFT code's intrinsic atomic orbitals.", "band_edges_eV": {"HSE06": {"4H-SiC": {"valence": 0.0, "conduction": 3.13}, "amorphous SiO₂": {"valence": -2.53, "conduction": 4.94}}, "HISS": {"4H-SiC": {"valence": 0.0, "conduction": 3.67}, "amorphous SiO₂": {"valence": -2.92, "conduction": 5.62}}, "TASK": {"4H-SiC": {"valence": 0.0, "conduction": 2.96}, "amorphous SiO₂": {"valence": -2.37, "conduction": 6.13}}, "r²SCAN": {"4H-SiC": {"valence": 0.0, "conduction": 2.6}, "amorphous SiO₂": {"valence": -2.12, "conduction": 4.24}}, "G₀W₀ from HSE06, in the bulk crystal, on HSE06's scale, with no like correction to the defect's levels": {"known_error": "G₀W₀'s edges aren't shown to be better than the hybrids'. It has no vertex terms or vibrations, its gap of Si is 1.41 eV, or 26% over the 1.12 measured at room temperature, and a start from r²SCAN made seven crystals' gaps 6 to 15% narrower.", "4H-SiC": {"valence": -0.68, "conduction": 3.01}}}, "binding_energy_eV": {"against 2 free H atoms": {"with both in charge +2": {"HSE06": 6.18, "HISS": 6.4, "r²SCAN": 6.29}, "with both in charge +1": {"HSE06": 6.47, "HISS": 6.91, "r²SCAN": 6.51}, "with both in charge 0": {"HSE06": 7.68, "HISS": 8.11, "r²SCAN": 7.92}, "with both in charge −1": {"HSE06": 8.67, "HISS": 8.77, "r²SCAN": 8.53}, "with both in charge −2": {"HSE06": 8.63, "HISS": 8.81, "r²SCAN": 8.44}, "at the valence edge": {"HSE06": 6.18, "HISS": 6.4, "r²SCAN": 6.29}, "at mid-gap": {"HSE06": 7.56, "HISS": 8.04, "r²SCAN": 8.05}, "at the conduction edge": {"HSE06": 8.43, "HISS": 8.49, "r²SCAN": 8.41}}, "against 2 separate atoms of interstitial H, as found at one place 6.8 Å into the 4H-SiC": {"at the valence edge, where HSE06 gives that the charge +1": {"HSE06": 2.9, "r²SCAN": 3.73}, "at mid-gap, where HSE06 gives that the charge +1": {"HSE06": 7.41, "r²SCAN": 8.1}, "at the conduction edge, where HSE06 gives that the charge −1": {"HSE06": 6.08, "r²SCAN": 6.19}}}, "reaction_energy_at_mid-gap_eV": {"exchanging atoms with H₂ molecules": {"HSE06": -3.03, "HISS": -3.51, "r²SCAN": -3.38}}, "effect on the gap of 4H-SiC": {"bare, it has a deep level in the gap; with the passivant, it has a deep level in the gap": ["HSE06", "HISS", "TASK", "r²SCAN"]}, "lowest_held_charges_as_the_Fermi_level_rises_through_that_gap": {"bare": {"HSE06": ["+2", "+1", "0", "−2", "−3"], "HISS": ["+2", "+1", "0", "−1", "−2", "−3"], "TASK": ["+2", "+1", "0", "−1", "−2", "−3"], "r²SCAN": ["+2", "+1", "0", "−1", "−2", "−3"]}, "passivated": {"HSE06": ["+2", "0", "−1", "−2"], "HISS": ["+2", "0", "−1", "−2"], "TASK": ["+2", "0", "−1", "−2"], "r²SCAN": ["+2", "0", "−1", "−2"]}}, "charge_transition_levels_eV": {"bare": {"+2/+1": {"HSE06": 1.22, "HISS": 1.32, "TASK": 0.6, "r²SCAN": 0.68}, "+1/0": {"HSE06": 1.76, "HISS": 1.91, "TASK": 1.4, "r²SCAN": 1.37}, "0/−1, which are never the lowest together in HSE06": {"HSE06": 2.48, "HISS": 2.56, "TASK": 1.65, "r²SCAN": 1.71}, "0/−2": {"HSE06": 2.34, "HISS": 2.66, "TASK": 1.73, "r²SCAN": 1.75}, "−1/−2, which are never the lowest together in HSE06": {"HSE06": 2.21, "HISS": 2.76, "TASK": 1.8, "r²SCAN": 1.79}, "−2/−3": {"HSE06": 2.94, "HISS": 3.35, "TASK": 2.59, "r²SCAN": 2.58}}, "passivated": {"+4/+3, which are never the lowest together in HSE06": {"HSE06": 0.65, "HISS": 0.76, "TASK": 0.37, "r²SCAN": 0.19}, "+4/+2": {"HSE06": -0.22, "HISS": -0.08, "TASK": -0.79, "r²SCAN": -0.65}, "+3/+2, which are never the lowest together in HSE06": {"HSE06": -1.08, "HISS": -0.92, "TASK": -1.96, "r²SCAN": -1.48}, "+2/+1, which are never the lowest together in HSE06": {"HSE06": 0.93, "HISS": 0.81, "TASK": 0.22, "r²SCAN": 0.47}, "+2/0": {"HSE06": 0.74, "HISS": 0.76, "TASK": 0.04, "r²SCAN": 0.21}, "+1/0, which are never the lowest together in HSE06": {"HSE06": 0.54, "HISS": 0.71, "TASK": -0.13, "r²SCAN": -0.05}, "0/−1": {"HSE06": 1.49, "HISS": 1.9, "TASK": 1.15, "r²SCAN": 1.11}, "−1/−2": {"HSE06": 2.25, "HISS": 2.71, "TASK": 1.86, "r²SCAN": 1.87}}}, "agreement_of_the_functionals": {"spread_of_the_binding_energy_at_mid-gap": "0.49 eV, or 6% of HSE06's binding energy", "all_give_the_reaction_with_the_elements_one_sign": true}, "bare_at_mid-gap_in_HSE06": [{"charge": "+1", "net_spin_moment_mu_B": 1, "atoms": [{"atom": "N152", "bonds_angstrom": {"Si119": 1.784, "Si127": 1.785, "Si109": 1.792}, "bond_angles_degrees": [114.3, 114.8, 115.0], "iao_charge": -1.02, "iao_charge_in_the_clean_stack": -1.08}, {"atom": "C132", "bonds_angstrom": {"C120": 1.417, "Si153": 1.952, "Si121": 1.97, "Si131": 2.004}, "bond_angles_degrees": [103.4, 104.5, 105.0, 105.6, 109.3, 127.3], "iao_charge": -0.73, "iao_charge_in_the_clean_stack": -1.1}, {"atom": "C120", "bonds_angstrom": {"C132": 1.417, "C142": 1.424}, "bond_angles_degrees": [139.7], "iao_charge": 0.12, "iao_charge_in_the_clean_stack": -1.08}, {"atom": "C142", "bonds_angstrom": {"C120": 1.424, "Si123": 1.943, "Si155": 1.945, "Si143": 1.975}, "bond_angles_degrees": [102.2, 104.3, 106.5, 107.5, 110.9, 123.2], "iao_charge": -0.73, "iao_charge_in_the_clean_stack": -1.09}, {"atom": "Si109", "bonds_angstrom": {"N152": 1.792, "C88": 1.866, "C100": 1.879, "C110": 1.894}, "bond_angles_degrees": [104.6, 106.6, 110.0, 110.4, 112.4, 112.9], "iao_charge": 1.16, "iao_charge_in_the_clean_stack": 1.07}, {"atom": "Si119", "bonds_angstrom": {"N152": 1.784, "C106": 1.872, "C126": 1.878, "C138": 1.904}, "bond_angles_degrees": [106.5, 107.4, 108.6, 109.6, 111.1, 113.5], "iao_charge": 1.15, "iao_charge_in_the_clean_stack": 1.04}, {"atom": "Si127", "bonds_angstrom": {"N152": 1.785, "C108": 1.859, "C140": 1.89, "C128": 1.89}, "bond_angles_degrees": [105.5, 108.2, 108.9, 110.1, 111.0, 113.1], "iao_charge": 1.17, "iao_charge_in_the_clean_stack": 1.06}, {"atom": "Si151", "bonds_angstrom": {"O243": 1.619, "C158": 1.896, "C138": 1.935, "Si159": 2.619}, "bond_angles_degrees": [83.0, 103.0, 109.3, 110.7, 119.7, 128.2], "iao_charge": 1.01, "iao_charge_in_the_clean_stack": 1.38}], "distances_across_the_defect_angstrom": {"C132–C120": 1.42, "C120–C142": 1.42, "N152–C120": 2.63, "C132–C142": 2.67, "N152–C132": 3.21, "N152–C142": 3.22}, "new_bonds_angstrom": {"Si109–N152": 1.79, "Si119–N152": 1.78, "C120–C132": 1.42, "C120–C142": 1.42, "Si127–N152": 1.78, "Si151–Si159": 2.62}, "broken_bonds_angstrom": {"Si109–C120": 3.26, "Si119–C120": 3.61, "C120–Si127": 3.62, "Si151–N152": 3.6, "N152–Si159": 3.62}, "largest_move_of_a_host_atom_angstrom": {"within 5 Å": 3.02, "beyond": 0.11}, "hirshfeld_spins": {"C120": 0.52}, "hyperfine_couplings_MHz": [{"atom": "C120", "isotope": "C-13", "isotropic": 275.2, "principal_values": [208.5, 216.9, 400.1]}, {"atom": "Si143", "isotope": "Si-29", "isotropic": -67.5, "principal_values": [-77.7, -62.6, -62.1]}, {"atom": "Si121", "isotope": "Si-29", "isotropic": -62.3, "principal_values": [-77.1, -55.2, -54.7]}, {"atom": "Si123", "isotope": "Si-29", "isotropic": -51.0, "principal_values": [-63.8, -44.9, -44.3]}], "localised_orbitals": [{"eV": 0.12, "spin": "up", "filling": 1.0, "share_on_the_near_atoms": 0.74, "largest_shares": {"C120": 0.29, "C132": 0.09, "C142": 0.08, "Si151": 0.05}}, {"eV": 2.1, "spin": "up", "filling": 0.0, "share_on_the_near_atoms": 0.8, "largest_shares": {"C120": 0.39, "C132": 0.07, "C142": 0.07}}, {"eV": 2.36, "spin": "down", "filling": 0.0, "share_on_the_near_atoms": 0.8, "largest_shares": {"C120": 0.41, "C132": 0.07, "C142": 0.07}}, {"eV": 2.46, "spin": "down", "filling": 0.0, "share_on_the_near_atoms": 0.79, "largest_shares": {"C120": 0.39, "C132": 0.07, "C142": 0.06}}], "included_correction_for_periodic_images_eV": 0.08}], "passivated_in_HSE06": [{"charge": "+4", "net_spin_moment_mu_B": 0, "atoms": [{"atom": "H252", "bonds_angstrom": {"N160": 1.032}, "iao_charge": 0.34}, {"atom": "H253", "bonds_angstrom": {"N150": 1.039}, "iao_charge": 0.33}, {"atom": "N152", "bonds_angstrom": {"C142": 1.369, "Si159": 1.83, "Si151": 1.937}, "bond_angles_degrees": [102.4, 125.9, 130.2], "iao_charge": -0.63, "iao_charge_in_the_clean_stack": -1.08}, {"atom": "C132", "bonds_angstrom": {"C142": 1.535, "Si153": 1.936, "Si131": 1.943, "Si121": 2.026}, "bond_angles_degrees": [98.8, 101.5, 106.0, 106.7, 119.4, 122.2], "iao_charge": -0.78, "iao_charge_in_the_clean_stack": -1.1}, {"atom": "C120", "bonds_angstrom": {"C142": 1.55, "Si143": 1.919, "Si155": 1.938, "Si123": 1.982}, "bond_angles_degrees": [100.0, 101.9, 104.3, 107.3, 119.6, 121.1], "iao_charge": -0.77, "iao_charge_in_the_clean_stack": -1.08}, {"atom": "C142", "bonds_angstrom": {"N152": 1.369, "C132": 1.535, "C120": 1.55}, "bond_angles_degrees": [117.7, 120.4, 121.4], "iao_charge": 0.29, "iao_charge_in_the_clean_stack": -1.09}, {"atom": "Si109", "bonds_angstrom": {"C88": 1.817, "C100": 1.847, "C110": 1.854}, "bond_angles_degrees": [110.2, 115.0, 115.7], "iao_charge": 0.95, "iao_charge_in_the_clean_stack": 1.07}, {"atom": "Si119", "bonds_angstrom": {"C106": 1.839, "C126": 1.858, "C138": 1.93}, "bond_angles_degrees": [108.6, 108.6, 112.9], "iao_charge": 0.83, "iao_charge_in_the_clean_stack": 1.04}], "distances_across_the_defect_angstrom": {"N152–C142": 1.37, "C132–C142": 1.53, "C120–C142": 1.55, "N152–C132": 2.53, "N152–C120": 2.53, "C132–C120": 2.64}, "new_bonds_angstrom": {"C120–Si123": 1.98, "C120–C142": 1.55, "C120–Si143": 1.92, "C120–Si155": 1.94, "C132–C142": 1.53, "C142–N152": 1.37, "N150–H253": 1.04, "N160–H252": 1.03}, "broken_bonds_angstrom": {"Si109–C120": 3.66, "Si119–C120": 4.63, "C120–Si127": 3.64, "Si123–C142": 3.08, "C142–Si143": 3.0, "C142–Si155": 2.82}, "largest_move_of_a_host_atom_angstrom": {"within 5 Å": 2.96, "beyond": 0.11}, "localised_orbitals": [{"eV": 0.78, "spin": "both", "filling": 0.0, "share_on_the_near_atoms": 0.5, "largest_shares": {"C142": 0.26, "N152": 0.1, "Si119": 0.08, "Si109": 0.04}}], "included_correction_for_periodic_images_eV": 0.94}, {"charge": "+3", "net_spin_moment_mu_B": 1, "atoms": [{"atom": "H252", "bonds_angstrom": {"N160": 1.031}, "iao_charge": 0.34}, {"atom": "H253", "bonds_angstrom": {"N150": 1.036}, "iao_charge": 0.32}, {"atom": "N152", "bonds_angstrom": {"C142": 1.461, "Si159": 1.772, "Si151": 1.84}, "bond_angles_degrees": [104.4, 125.4, 128.6], "iao_charge": -0.75, "iao_charge_in_the_clean_stack": -1.08}, {"atom": "C132", "bonds_angstrom": {"C142": 1.56, "Si153": 1.894, "Si131": 1.922, "Si121": 1.982}, "bond_angles_degrees": [99.1, 103.0, 107.0, 107.9, 116.8, 121.5], "iao_charge": -0.78, "iao_charge_in_the_clean_stack": -1.1}, {"atom": "C120", "bonds_angstrom": {"C142": 1.564, "Si143": 1.894, "Si155": 1.903, "Si123": 1.943}, "bond_angles_degrees": [101.4, 102.2, 105.3, 108.3, 118.7, 118.9], "iao_charge": -0.77, "iao_charge_in_the_clean_stack": -1.08}, {"atom": "C142", "bonds_angstrom": {"N152": 1.461, "C132": 1.56, "C120": 1.564}, "bond_angles_degrees": [119.2, 119.4, 120.0], "iao_charge": 0.07, "iao_charge_in_the_clean_stack": -1.09}, {"atom": "Si109", "bonds_angstrom": {"C88": 1.832, "C100": 1.85, "C110": 1.857}, "bond_angles_degrees": [109.9, 113.7, 114.4], "iao_charge": 0.93, "iao_charge_in_the_clean_stack": 1.07}, {"atom": "Si119", "bonds_angstrom": {"C106": 1.853, "C126": 1.863, "C138": 1.922}, "bond_angles_degrees": [108.0, 109.2, 111.8], "iao_charge": 0.82, "iao_charge_in_the_clean_stack": 1.04}], "distances_across_the_defect_angstrom": {"N152–C142": 1.46, "C132–C142": 1.56, "C120–C142": 1.56, "N152–C132": 2.61, "N152–C120": 2.62, "C132–C120": 2.69}, "new_bonds_angstrom": {"C120–Si123": 1.94, "C120–C142": 1.56, "C120–Si143": 1.89, "C120–Si155": 1.9, "C132–C142": 1.56, "C142–N152": 1.46, "N150–H253": 1.04, "N160–H252": 1.03}, "broken_bonds_angstrom": {"Si109–C120": 3.64, "Si119–C120": 4.65, "C120–Si127": 3.66, "Si123–C142": 3.02, "C142–Si143": 2.98, "C142–Si155": 2.82}, "largest_move_of_a_host_atom_angstrom": {"within 5 Å": 2.99, "beyond": 0.11}, "hirshfeld_spins": {"C142": 0.46, "N152": 0.08}, "hyperfine_couplings_MHz": [{"atom": "C142", "isotope": "C-13", "isotropic": 104.2, "principal_values": [40.2, 41.5, 230.9]}, {"atom": "Si155", "isotope": "Si-29", "isotropic": -89.9, "principal_values": [-99.4, -85.3, -84.9]}, {"atom": "Si119", "isotope": "Si-29", "isotropic": -31.9, "principal_values": [-44.6, -25.9, -25.3]}, {"atom": "C120", "isotope": "C-13", "isotropic": -27.9, "principal_values": [-29.3, -28.1, -26.2]}], "localised_orbitals": [{"eV": 0.25, "spin": "up", "filling": 1.0, "share_on_the_near_atoms": 0.65, "largest_shares": {"C142": 0.37, "N152": 0.12}}, {"eV": 2.53, "spin": "down", "filling": 0.0, "share_on_the_near_atoms": 0.41, "largest_shares": {"C142": 0.19, "Si109": 0.09, "N152": 0.06, "Si127": 0.04}}], "included_correction_for_periodic_images_eV": 0.53}, {"charge": "+2", "net_spin_moment_mu_B": 0, "atoms": [{"atom": "H252", "bonds_angstrom": {"C120": 1.086}, "iao_charge": 0.16}, {"atom": "H253", "bonds_angstrom": {"N160": 1.026}, "iao_charge": 0.33}, {"atom": "N152", "bonds_angstrom": {"Si127": 1.784, "Si119": 1.792, "Si109": 1.813}, "bond_angles_degrees": [113.7, 113.9, 114.3], "iao_charge": -1.01, "iao_charge_in_the_clean_stack": -1.08}, {"atom": "C132", "bonds_angstrom": {"C120": 1.453, "Si121": 1.933, "Si153": 1.95, "Si131": 1.997}, "bond_angles_degrees": [103.4, 104.4, 104.8, 106.8, 113.1, 123.0], "iao_charge": -0.74, "iao_charge_in_the_clean_stack": -1.1}, {"atom": "C120", "bonds_angstrom": {"H252": 1.086, "C132": 1.453, "C142": 1.478}, "bond_angles_degrees": [113.0, 113.5, 132.1], "iao_charge": 0.07, "iao_charge_in_the_clean_stack": -1.08}, {"atom": "C142", "bonds_angstrom": {"C120": 1.478, "Si123": 1.918, "Si155": 1.936, "Si143": 1.945}, "bond_angles_degrees": [103.5, 104.4, 106.2, 106.2, 114.4, 120.4], "iao_charge": -0.76, "iao_charge_in_the_clean_stack": -1.09}, {"atom": "Si109", "bonds_angstrom": {"N152": 1.813, "C88": 1.86, "C100": 1.876, "C110": 1.893}, "bond_angles_degrees": [105.0, 106.8, 110.2, 110.7, 112.0, 112.2], "iao_charge": 1.16, "iao_charge_in_the_clean_stack": 1.07}, {"atom": "Si119", "bonds_angstrom": {"N152": 1.792, "C106": 1.865, "C126": 1.879, "C138": 1.912}, "bond_angles_degrees": [106.4, 108.0, 108.9, 109.8, 111.4, 112.4], "iao_charge": 1.15, "iao_charge_in_the_clean_stack": 1.04}], "distances_across_the_defect_angstrom": {"C132–C120": 1.45, "C120–C142": 1.48, "N152–C120": 2.58, "C132–C142": 2.68, "N152–C132": 3.19, "N152–C142": 3.2}, "new_bonds_angstrom": {"Si109–N152": 1.81, "Si119–N152": 1.79, "C120–C132": 1.45, "C120–C142": 1.48, "C120–H252": 1.09, "Si127–N152": 1.78, "Si151–Si159": 2.59, "N160–H253": 1.03}, "broken_bonds_angstrom": {"Si109–C120": 3.29, "Si119–C120": 3.58, "C120–Si127": 3.59, "Si151–N152": 3.65, "N152–Si159": 3.6}, "largest_move_of_a_host_atom_angstrom": {"within 5 Å": 2.99, "beyond": 0.14}, "localised_orbitals": [{"eV": 1.44, "spin": "both", "filling": 0.0, "share_on_the_near_atoms": 0.69, "largest_shares": {"C120": 0.37, "C132": 0.08, "C142": 0.07, "H252": 0.06}}], "included_correction_for_periodic_images_eV": 0.34}, {"charge": "+1", "net_spin_moment_mu_B": 1, "atoms": [{"atom": "H252", "bonds_angstrom": {"N152": 1.01}, "iao_charge": 0.3}, {"atom": "H253", "bonds_angstrom": {"C142": 1.096}, "iao_charge": 0.2}, {"atom": "N152", "bonds_angstrom": {"H252": 1.01, "Si159": 1.728, "Si151": 1.741}, "bond_angles_degrees": [115.7, 115.9, 121.2], "iao_charge": -1.02, "iao_charge_in_the_clean_stack": -1.08}, {"atom": "C132", "bonds_angstrom": {"N146": 1.709, "Si153": 1.801, "Si131": 1.893, "Si121": 1.922}, "bond_angles_degrees": [61.4, 105.6, 106.3, 111.8, 122.2, 126.0], "iao_charge": -0.73, "iao_charge_in_the_clean_stack": -1.1}, {"atom": "C120", "bonds_angstrom": {"Si127": 1.848, "Si119": 1.849, "Si109": 1.852}, "bond_angles_degrees": [114.1, 115.4, 115.9], "iao_charge": -0.84, "iao_charge_in_the_clean_stack": -1.08}, {"atom": "C142", "bonds_angstrom": {"H253": 1.096, "Si155": 1.842, "Si123": 1.865, "Si143": 1.871}, "bond_angles_degrees": [107.8, 107.9, 108.1, 108.5, 110.1, 114.4], "iao_charge": -1.03, "iao_charge_in_the_clean_stack": -1.09}], "distances_across_the_defect_angstrom": {"N152–C120": 3.23, "N152–C142": 3.33, "C120–C142": 3.34, "C132–C142": 3.68, "N152–C132": 3.84, "C132–C120": 3.9}, "new_bonds_angstrom": {"C132–N146": 1.71, "C142–H253": 1.1, "N152–H252": 1.01}, "largest_move_of_a_host_atom_angstrom": {"within 5 Å": 0.7, "beyond": 0.17}, "hirshfeld_spins": {"C120": 0.59}, "hyperfine_couplings_MHz": [{"atom": "C120", "isotope": "C-13", "isotropic": 95.1, "principal_values": [31.0, 31.0, 223.4]}, {"atom": "Si127", "isotope": "Si-29", "isotropic": 35.0, "principal_values": [33.7, 34.5, 36.8]}, {"atom": "Si119", "isotope": "Si-29", "isotropic": 32.5, "principal_values": [30.0, 32.3, 35.1]}, {"atom": "Si109", "isotope": "Si-29", "isotropic": 32.5, "principal_values": [31.6, 31.8, 34.2]}], "localised_orbitals": [{"eV": 1.75, "spin": "down", "filling": 0.0, "share_on_the_near_atoms": 0.74, "largest_shares": {"C120": 0.51}}], "included_correction_for_periodic_images_eV": 0.09}, {"charge": "0", "net_spin_moment_mu_B": 0, "atoms": [{"atom": "H252", "bonds_angstrom": {"N152": 1.008}, "iao_charge": 0.31}, {"atom": "H253", "bonds_angstrom": {"C132": 1.094}, "iao_charge": 0.2}, {"atom": "N152", "bonds_angstrom": {"H252": 1.008, "Si159": 1.725, "Si151": 1.738}, "bond_angles_degrees": [117.9, 118.4, 121.5], "iao_charge": -1.02, "iao_charge_in_the_clean_stack": -1.08}, {"atom": "C132", "bonds_angstrom": {"H253": 1.094, "Si153": 1.852, "Si131": 1.871, "Si121": 1.89}, "bond_angles_degrees": [106.5, 107.7, 108.1, 109.8, 111.5, 113.2], "iao_charge": -1.03, "iao_charge_in_the_clean_stack": -1.1}, {"atom": "C120", "bonds_angstrom": {"Si127": 1.847, "Si109": 1.848, "Si119": 1.858}, "bond_angles_degrees": [114.5, 115.5, 115.9], "iao_charge": -0.83, "iao_charge_in_the_clean_stack": -1.08}, {"atom": "C142", "bonds_angstrom": {"Si155": 1.834, "Si123": 1.835, "Si143": 1.84}, "bond_angles_degrees": [110.1, 115.1, 119.6], "iao_charge": -0.88, "iao_charge_in_the_clean_stack": -1.09}], "distances_across_the_defect_angstrom": {"N152–C120": 3.25, "C132–C120": 3.3, "C132–C142": 3.33, "N152–C132": 3.34, "C120–C142": 3.45, "N152–C142": 3.48}, "new_bonds_angstrom": {"C132–H253": 1.09, "N152–H252": 1.01}, "largest_move_of_a_host_atom_angstrom": {"within 5 Å": 0.28, "beyond": 0.08}, "hirshfeld_spins": {"C120": 0.57, "C142": -0.56}, "localised_orbitals": [{"eV": 2.05, "spin": "up", "filling": 0.0, "share_on_the_near_atoms": 0.71, "largest_shares": {"C142": 0.52}}, {"eV": 2.22, "spin": "down", "filling": 0.0, "share_on_the_near_atoms": 0.75, "largest_shares": {"C120": 0.52}}], "included_correction_for_periodic_images_eV": 0.0}, {"charge": "−1", "net_spin_moment_mu_B": 1, "atoms": [{"atom": "H252", "bonds_angstrom": {"C132": 1.09}, "iao_charge": 0.2}, {"atom": "H253", "bonds_angstrom": {"C142": 1.091}, "iao_charge": 0.21}, {"atom": "N152", "bonds_angstrom": {"Si159": 1.662, "Si151": 1.665}, "bond_angles_degrees": [118.3], "iao_charge": -1.18, "iao_charge_in_the_clean_stack": -1.08}, {"atom": "C132", "bonds_angstrom": {"H252": 1.09, "Si153": 1.849, "Si131": 1.856, "Si121": 1.881}, "bond_angles_degrees": [102.1, 108.4, 110.9, 111.2, 111.9, 112.3], "iao_charge": -1.03, "iao_charge_in_the_clean_stack": -1.1}, {"atom": "C120", "bonds_angstrom": {"Si109": 1.84, "Si127": 1.846, "Si119": 1.85}, "bond_angles_degrees": [115.0, 115.9, 116.3], "iao_charge": -0.84, "iao_charge_in_the_clean_stack": -1.08}, {"atom": "C142", "bonds_angstrom": {"H253": 1.091, "Si155": 1.839, "Si123": 1.849, "Si143": 1.853}, "bond_angles_degrees": [103.5, 104.2, 107.2, 112.1, 113.2, 116.1], "iao_charge": -1.04, "iao_charge_in_the_clean_stack": -1.09}], "distances_across_the_defect_angstrom": {"N152–C120": 3.11, "N152–C132": 3.24, "N152–C142": 3.28, "C132–C142": 3.29, "C132–C120": 3.33, "C120–C142": 3.39}, "new_bonds_angstrom": {"C132–H252": 1.09, "C142–H253": 1.09}, "largest_move_of_a_host_atom_angstrom": {"within 5 Å": 0.22, "beyond": 0.07}, "hirshfeld_spins": {"C120": 0.57}, "hyperfine_couplings_MHz": [{"atom": "C120", "isotope": "C-13", "isotropic": 100.9, "principal_values": [37.4, 37.5, 227.9]}, {"atom": "Si119", "isotope": "Si-29", "isotropic": 33.0, "principal_values": [31.1, 32.6, 35.3]}, {"atom": "Si127", "isotope": "Si-29", "isotropic": 33.6, "principal_values": [32.5, 33.2, 35.2]}, {"atom": "Si109", "isotope": "Si-29", "isotropic": 32.2, "principal_values": [30.7, 31.7, 34.4]}], "localised_orbitals": [{"eV": 0.14, "spin": "up", "filling": 1.0, "share_on_the_near_atoms": 0.54, "largest_shares": {"N152": 0.31, "C158": 0.07, "C140": 0.06}}, {"eV": 0.16, "spin": "down", "filling": 1.0, "share_on_the_near_atoms": 0.55, "largest_shares": {"N152": 0.33, "C158": 0.06}}, {"eV": 0.34, "spin": "down", "filling": 1.0, "share_on_the_near_atoms": 0.74, "largest_shares": {"N152": 0.56}}, {"eV": 0.45, "spin": "up", "filling": 1.0, "share_on_the_near_atoms": 0.72, "largest_shares": {"N152": 0.4, "C120": 0.18}}, {"eV": 2.73, "spin": "down", "filling": 0.0, "share_on_the_near_atoms": 0.76, "largest_shares": {"C120": 0.5}}], "included_correction_for_periodic_images_eV": 0.09, "near_atoms_angstrom": {"H252": [-0.65, -0.29, -0.56], "H253": [0.14, 1.13, -0.45], "N152": [1.22, -0.54, 0.8], "C132": [-1.72, -0.52, -0.57], "C142": [0.13, 2.2, -0.61], "Si151": [1.09, -2.2, 0.9], "C120": [1.12, -0.55, -2.31], "Si153": [-2.59, 0.17, 0.91], "Si159": [2.74, 0.14, 0.88], "Si131": [-1.7, -2.38, -0.57], "C138": [0.09, -2.97, -0.55], "Si155": [-0.83, 2.86, 0.82], "O222": [-2.03, -0.32, 2.35], "O198": [0.15, 2.52, 2.04], "Si121": [-2.55, 0.15, -2.12], "Si119": [0.98, -2.38, -2.11], "Si143": [1.92, 2.68, -0.53], "Si127": [2.82, 0.16, -2.11], "N160": [2.85, 1.93, 0.78], "Si123": [-0.78, 2.7, -2.15], "O243": [0.3, -2.79, 2.21], "Si109": [0.1, 0.16, -3.67]}}, {"charge": "−2", "net_spin_moment_mu_B": 0, "atoms": [{"atom": "H252", "bonds_angstrom": {"C132": 1.092}, "iao_charge": 0.21}, {"atom": "H253", "bonds_angstrom": {"C142": 1.092}, "iao_charge": 0.22}, {"atom": "N152", "bonds_angstrom": {"Si159": 1.655, "Si151": 1.656}, "bond_angles_degrees": [118.6], "iao_charge": -1.19, "iao_charge_in_the_clean_stack": -1.08}, {"atom": "C132", "bonds_angstrom": {"H252": 1.092, "Si153": 1.838, "Si131": 1.855, "Si121": 1.881}, "bond_angles_degrees": [101.4, 108.5, 108.5, 110.8, 112.6, 114.9], "iao_charge": -1.03, "iao_charge_in_the_clean_stack": -1.1}, {"atom": "C120", "bonds_angstrom": {"Si109": 1.775, "Si127": 1.791, "Si119": 1.792}, "bond_angles_degrees": [113.7, 113.9, 114.8], "iao_charge": -1.22, "iao_charge_in_the_clean_stack": -1.08}, {"atom": "C142", "bonds_angstrom": {"H253": 1.092, "Si155": 1.831, "Si123": 1.849, "Si143": 1.851}, "bond_angles_degrees": [103.1, 106.6, 107.3, 111.2, 112.8, 115.6], "iao_charge": -1.04, "iao_charge_in_the_clean_stack": -1.09}], "distances_across_the_defect_angstrom": {"N152–C120": 3.24, "C132–C120": 3.28, "C132–C142": 3.29, "N152–C132": 3.31, "C120–C142": 3.33, "N152–C142": 3.36}, "new_bonds_angstrom": {"C132–H252": 1.09, "C142–H253": 1.09}, "largest_move_of_a_host_atom_angstrom": {"within 5 Å": 0.28, "beyond": 0.11}, "localised_orbitals": [{"eV": 0.65, "spin": "both", "filling": 1.0, "share_on_the_near_atoms": 0.6, "largest_shares": {"N152": 0.42, "C140": 0.09, "C158": 0.06}}, {"eV": 0.77, "spin": "both", "filling": 1.0, "share_on_the_near_atoms": 0.75, "largest_shares": {"N152": 0.52}}, {"eV": 1.91, "spin": "both", "filling": 1.0, "share_on_the_near_atoms": 0.76, "largest_shares": {"C120": 0.48, "N152": 0.07}}], "included_correction_for_periodic_images_eV": 0.29}], "hydrogen's_vibrations_in_r²SCAN": {"charge": "−1", "stretches_with_only_that_bond's_atoms_moving_per_cm": [{"bond": "C142–H253", "length_angstrom": 1.091, "with_H": {"harmonic": 3075, "anharmonic_fundamental": 2943}, "with_D": {"harmonic": 2258, "anharmonic_fundamental": 2186}}], "harmonic_modes_of_its_H_with_all_other_atoms_held_per_cm": [798, 889, 915, 1089, 2943, 2995], "their_zero_point_energy_eV": {"H": 0.597, "D": 0.422}}, "higher_forms_with_the_passivant": {"charge +4": {"r²SCAN": [{"eV_higher": 0.79, "net_spin_moment_mu_B": 0, "new_bonds_angstrom": {"Si109–N152": 1.92, "Si119–N152": 1.88, "C120–C132": 1.32, "C120–C142": 1.36, "Si127–N152": 1.87, "Si151–Si159": 2.61, "N152–H252": 1.02, "N160–H253": 1.03}, "broken_bonds_angstrom": {"Si109–C120": 3.43, "Si119–C120": 3.94, "C120–Si127": 3.93, "Si151–N152": 3.64, "N152–Si159": 3.59}}, {"eV_higher": 1.15, "net_spin_moment_mu_B": 0, "new_bonds_angstrom": {"C120–C132": 1.55, "C120–C142": 1.55, "C120–N152": 1.38, "N160–H252": 1.03, "O222–H253": 1.01}, "broken_bonds_angstrom": {"Si109–C120": 3.59, "Si119–C120": 3.54, "C120–Si127": 3.51}}, {"eV_higher": 1.96, "net_spin_moment_mu_B": 0, "new_bonds_angstrom": {"C120–C132": 1.52, "C120–C142": 1.57, "C120–N152": 1.4, "N160–H252": 1.03, "O198–H253": 0.98}, "broken_bonds_angstrom": {"Si109–C120": 3.58, "Si119–C120": 3.53, "C120–Si127": 3.52}}, {"eV_higher": 3.0, "net_spin_moment_mu_B": 0, "new_bonds_angstrom": {"C120–C132": 1.54, "C120–C142": 1.54, "C120–N152": 1.4, "O222–H252": 1.0, "O243–H253": 1.0}, "broken_bonds_angstrom": {"Si109–C120": 3.61, "Si119–C120": 3.55, "C120–Si127": 3.55}}]}, "charge +3": {"HSE06": [{"eV_higher": 0.08, "net_spin_moment_mu_B": 1, "new_bonds_angstrom": {"Si109–N152": 1.9, "Si119–N152": 1.87, "C120–C132": 1.4, "C120–C142": 1.41, "Si127–N152": 1.85, "Si151–Si159": 2.58, "N152–H252": 1.05, "N160–H253": 1.03}, "broken_bonds_angstrom": {"Si109–C120": 3.3, "Si119–C120": 3.76, "C120–Si127": 3.75, "Si151–N152": 3.63, "N152–Si159": 3.58}}], "r²SCAN": [{"eV_higher": 0.07, "net_spin_moment_mu_B": 1, "new_bonds_angstrom": {"C120–Si123": 1.95, "C120–C142": 1.57, "C120–Si143": 1.89, "C120–Si155": 1.9, "C132–C142": 1.57, "C142–N152": 1.47, "N150–H253": 1.04, "N160–H252": 1.03}, "broken_bonds_angstrom": {"Si109–C120": 3.64, "Si119–C120": 4.66, "C120–Si127": 3.66, "Si123–C142": 3.03, "C142–Si143": 2.99, "C142–Si155": 2.81}}, {"eV_higher": 1.05, "net_spin_moment_mu_B": 1, "new_bonds_angstrom": {"Si109–N152": 1.81, "Si119–N152": 1.79, "C120–C132": 1.43, "C120–C142": 1.43, "Si127–N152": 1.79, "Si151–Si159": 2.56, "N160–H252": 1.03, "O222–H253": 1.0}, "broken_bonds_angstrom": {"Si109–C120": 3.25, "Si119–C120": 3.57, "C120–Si127": 3.56, "Si151–N152": 3.62, "N152–Si159": 3.59}}, {"eV_higher": 1.65, "net_spin_moment_mu_B": 1, "new_bonds_angstrom": {"Si109–N152": 1.81, "Si119–N152": 1.79, "C120–C132": 1.42, "C120–C142": 1.45, "Si127–N152": 1.78, "Si151–Si159": 2.57, "N160–H252": 1.02, "O198–H253": 0.99}, "broken_bonds_angstrom": {"Si109–C120": 3.27, "Si119–C120": 3.57, "C120–Si127": 3.59, "Si151–N152": 3.64, "N152–Si159": 3.59}}, {"eV_higher": 2.9, "net_spin_moment_mu_B": 1, "new_bonds_angstrom": {"Si109–N152": 1.81, "Si119–N152": 1.78, "C120–C132": 1.43, "C120–C142": 1.42, "Si127–N152": 1.79, "O222–H252": 1.0, "O243–H253": 0.99}, "broken_bonds_angstrom": {"Si109–C120": 3.25, "Si119–C120": 3.59, "C120–Si127": 3.56, "Si151–N152": 3.54, "N152–Si159": 3.69}}]}, "charge +2": {"r²SCAN": [{"eV_higher": 0.8, "net_spin_moment_mu_B": 0, "new_bonds_angstrom": {"C120–C142": 1.47, "C132–C142": 1.49, "C142–H253": 1.08, "N152–H252": 1.02}, "broken_bonds_angstrom": {"Si123–C142": 3.15, "C142–Si143": 3.53, "C142–Si155": 3.45}}, {"eV_higher": 1.37, "net_spin_moment_mu_B": 0, "new_bonds_angstrom": {"C132–H253": 1.1, "N152–H252": 1.01}}, {"eV_higher": 1.64, "net_spin_moment_mu_B": 2, "new_bonds_angstrom": {"Si109–N152": 1.89, "Si119–N152": 1.86, "C120–C132": 1.48, "C120–C142": 1.49, "Si127–N152": 1.85, "Si151–Si159": 2.57, "N152–H252": 1.08, "N160–H253": 1.03}, "broken_bonds_angstrom": {"Si109–C120": 3.38, "Si119–C120": 3.72, "C120–Si127": 3.7, "Si151–N152": 3.63, "N152–Si159": 3.59}}, {"eV_higher": 2.96, "net_spin_moment_mu_B": 2, "new_bonds_angstrom": {"Si109–N152": 1.79, "Si119–N152": 1.76, "C120–C132": 1.49, "C120–C142": 1.49, "Si127–N152": 1.76, "Si151–Si159": 2.55, "N160–H252": 1.03, "O222–H253": 1.0}, "broken_bonds_angstrom": {"Si109–C120": 3.34, "Si119–C120": 3.65, "C120–Si127": 3.63, "Si151–N152": 3.63, "N152–Si159": 3.6}}, {"eV_higher": 3.54, "net_spin_moment_mu_B": 2, "new_bonds_angstrom": {"Si109–N152": 1.79, "Si119–N152": 1.76, "C120–C132": 1.49, "C120–C142": 1.49, "Si127–N152": 1.76, "Si151–Si159": 2.55, "N160–H252": 1.02, "O198–H253": 0.99}, "broken_bonds_angstrom": {"Si109–C120": 3.37, "Si119–C120": 3.66, "C120–Si127": 3.65, "Si151–N152": 3.65, "N152–Si159": 3.6}}, {"eV_higher": 4.85, "net_spin_moment_mu_B": 2, "new_bonds_angstrom": {"Si109–N152": 1.79, "Si119–N152": 1.76, "C120–C132": 1.49, "C120–C142": 1.48, "Si127–N152": 1.77, "O222–H252": 1.0, "O243–H253": 1.0}, "broken_bonds_angstrom": {"Si109–C120": 3.36, "Si119–C120": 3.68, "C120–Si127": 3.64, "Si151–N152": 3.56, "N152–Si159": 3.69}}]}, "charge +1": {"r²SCAN": [{"eV_higher": 0.07, "net_spin_moment_mu_B": 1, "new_bonds_angstrom": {"C120–H253": 1.1, "C132–N146": 1.8, "N152–H252": 1.01}}, {"eV_higher": 0.24, "net_spin_moment_mu_B": 1, "new_bonds_angstrom": {"Si109–N152": 1.79, "Si119–N152": 1.77, "C120–C132": 1.52, "C120–C142": 1.52, "C120–H252": 1.08, "Si127–N152": 1.76, "Si151–Si159": 2.57, "N160–H253": 1.03}, "broken_bonds_angstrom": {"Si109–C120": 3.46, "Si119–C120": 3.71, "C120–Si127": 3.7, "Si151–N152": 3.68, "N152–Si159": 3.63}}, {"eV_higher": 0.7, "net_spin_moment_mu_B": 1, "new_bonds_angstrom": {"C120–H252": 1.09, "C132–N146": 1.77, "C142–H253": 1.09}}, {"eV_higher": 1.0, "net_spin_moment_mu_B": 1, "new_bonds_angstrom": {"C120–C142": 1.5, "C132–C142": 1.5, "C142–H253": 1.08, "N152–H252": 1.01}, "broken_bonds_angstrom": {"Si123–C142": 2.97, "C142–Si143": 3.46, "C142–Si155": 3.37}}, {"eV_higher": 3.26, "net_spin_moment_mu_B": 1, "new_bonds_angstrom": {"N160–H252": 1.03, "O222–H253": 1.0}}]}, "charge 0": {"HSE06": [{"eV_higher": 0.04, "net_spin_moment_mu_B": 2, "new_bonds_angstrom": {"C132–H253": 1.1, "N152–H252": 1.01}}], "r²SCAN": [{"eV_higher": 0.04, "net_spin_moment_mu_B": 2, "new_bonds_angstrom": {"C132–H253": 1.1, "N152–H252": 1.01}}, {"eV_higher": 0.1, "net_spin_moment_mu_B": 2, "new_bonds_angstrom": {"C120–H253": 1.1, "N152–H252": 1.01}}, {"eV_higher": 0.5, "net_spin_moment_mu_B": 0, "new_bonds_angstrom": {"C142–H253": 1.09, "N152–H252": 1.01}}, {"eV_higher": 0.55, "net_spin_moment_mu_B": 0, "new_bonds_angstrom": {"C120–H253": 1.09, "N152–H252": 1.01}}, {"eV_higher": 0.58, "net_spin_moment_mu_B": 0, "new_bonds_angstrom": {"C132–H253": 1.09, "N152–H252": 1.01}}, {"eV_higher": 0.63, "net_spin_moment_mu_B": 0, "new_bonds_angstrom": {"C120–H252": 1.09, "C132–N146": 1.77, "C142–H253": 1.09}}, {"eV_higher": 0.87, "net_spin_moment_mu_B": 0, "new_bonds_angstrom": {"C132–H252": 1.09, "C142–H253": 1.09}}, {"eV_higher": 1.24, "net_spin_moment_mu_B": 2, "new_bonds_angstrom": {"N152–H252": 1.02, "N160–H253": 1.03}}, {"eV_higher": 4.1, "net_spin_moment_mu_B": 2, "new_bonds_angstrom": {"N160–H252": 1.03, "O222–H253": 1.01}}, {"eV_higher": 4.48, "net_spin_moment_mu_B": 2, "new_bonds_angstrom": {"N160–H252": 1.02, "O198–H253": 0.99}}]}, "charge −1": {"r²SCAN": [{"eV_higher": 0.04, "net_spin_moment_mu_B": 1, "new_bonds_angstrom": {"C132–H253": 1.09, "N152–H252": 1.01}}, {"eV_higher": 0.13, "net_spin_moment_mu_B": 1, "new_bonds_angstrom": {"C120–H253": 1.09, "C132–H252": 1.09}}, {"eV_higher": 1.66, "net_spin_moment_mu_B": 1, "new_bonds_angstrom": {"N152–H252": 1.03, "N160–H253": 1.03}}, {"eV_higher": 4.67, "net_spin_moment_mu_B": 1, "new_bonds_angstrom": {"N160–H252": 1.03, "O222–H253": 1.02}}, {"eV_higher": 5.05, "net_spin_moment_mu_B": 1, "new_bonds_angstrom": {"N160–H252": 1.02, "O198–H253": 0.99}}]}, "charge −2": {"HSE06": [{"eV_higher": 0.05, "net_spin_moment_mu_B": 0, "new_bonds_angstrom": {"C132–H253": 1.1, "N152–H252": 1.02}}], "r²SCAN": [{"eV_higher": 0.06, "net_spin_moment_mu_B": 0, "new_bonds_angstrom": {"C120–H253": 1.09, "C132–H252": 1.09}}, {"eV_higher": 0.19, "net_spin_moment_mu_B": 0, "new_bonds_angstrom": {"C120–H252": 1.09, "C142–H253": 1.1}}, {"eV_higher": 0.25, "net_spin_moment_mu_B": 0, "new_bonds_angstrom": {"C120–H253": 1.1, "N152–H252": 1.02}}]}}, "run_times": ["r²SCAN relaxation in our DFT code, 76 runs (250 to 252 atoms): 35 to 345 s each on 16 vCPUs (AMD EPYC, Intel Xeon).", "search of the defect's forms with the learned potential PET-MAD, 6 runs (250 to 252 atoms): 291 to 857 s each on 16 vCPUs (AMD EPYC, Intel Xeon).", "r²SCAN single point with a search for lower states in our DFT code, 12 runs (250 to 252 atoms): 76 to 356 s each on 16 vCPUs (AMD EPYC).", "r²SCAN rough single points on the proposed forms in our DFT code, 19 runs (250 to 252 atoms): 24 to 107 s each on 16 vCPUs (AMD EPYC, AMD EPYC 9755, Intel Xeon, Intel Xeon 6975P-C).", "relaxations with a learned potential, and not DFT, 32 runs (250 to 252 atoms): 4 to 20 s each on one shared H100.", "HSE06 relaxation in our DFT code (251 atoms): 246 s on 16 vCPUs (AMD EPYC).", "HSE06 single point with a search for lower states in our DFT code, 10 runs (250 to 252 atoms): 25 to 73 s each on one H200.", "HSE06 relaxation in our DFT code, 11 runs (250 to 252 atoms): 13 to 23 s each on one H200.", "HSE06 relaxation in our DFT code, 15 runs (250 to 252 atoms): 12 to 22 s each on one H100.", "HISS single point with a search for lower states in our DFT code, 6 runs (250 to 251 atoms): 42 to 102 s each on one H200.", "HISS single point with a search for lower states in our DFT code, 8 runs (250 to 252 atoms): 41 to 72 s each on one H100.", "TASK single point with a search for lower states in our DFT code, 7 runs (250 to 251 atoms): 71 to 532 s each on 16 vCPUs (AMD EPYC, Intel Xeon).", "r²SCAN relaxation in our DFT code, 83 runs (252 atoms): 10 to 31 s each on one H100.", "r²SCAN single point with a search for lower states in our DFT code, 12 runs (252 atoms): 11 to 22 s each on one H100.", "HSE06 single point with a search for lower states in our DFT code, 7 runs (252 atoms): 27 to 42 s each on one H100.", "TASK single point with a search for lower states in our DFT code, 7 runs (252 atoms): 11 to 19 s each on one H100.", "r²SCAN displacements of hydrogen in our DFT code (252 atoms): 1,207 s on 16 vCPUs (AMD EPYC 9755)."]}